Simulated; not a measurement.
{"formula": "NaPbMnCl6", "space_group": "C2", "property": "magnetic ground state among collinear orders", "method": {"name": "r²SCAN+U+rVV10 (U = 1.7 eV on Mn)", "program": "dft", "known_error": "On oxides and halides with a U in our tests, it told rightly whether a magnet has a net moment or is an antiferromagnet in 158 of 184, missed measured ordered moments by 0.3 μB on average, and gave an order to 10 of 11 that really have none. Its competing phases and elements may have used any of our builds. Put on one zero, their energies agreed within 0.13 meV per atom in nine of ten, but about one magnetic run in fifty ended in another state."}, "notes": ["The moments are spins alone, and a site's is that within a sphere whose radius is about 0.4 of its atom's shortest bond.", "A label such as Cl2 counts that element's sites, in the structure's order.", "The values with spin–orbit coupling rest on a further run, with no atom moved and the spins started along c. All the others leave it out.", "In our tests on five chlorides and bromides, the gap in r²SCAN with a U was up to 1.5 eV too narrow."], "caution": "Some of these results are doubtful; see the notes after them.", "values": {"magnetic_order": "ferromagnetic", "kind_of_order_is_decided_in_this_method": true, "net_moment_μB_per_formula_unit": 4.0, "magnetisation_T": 0.2, "site_moments_μB": {"Mn": 3.82, "Cl2": -0.05, "Cl1": -0.04}, "with_spin_orbit": {"sizes_of_spin_moments_μB": {"Mn": 3.82}, "net_spin_moment_μB_per_formula_unit": 4.0}, "without_it_on_the_same_k_points": {"sizes_of_spin_moments_μB": {"Mn": 3.82}, "net_spin_moment_μB_per_formula_unit": 4.0}, "list_of_orders": [{"order": "parallel spins", "energy_meV_per_magnetic_atom": 0}, {"order": "spins opposed in half of the Mn–Mn pairs at 6.08 Å and none at 6.62 Å", "energy_meV_per_magnetic_atom": 3.7}, {"order": "spins opposed in none of the Mn–Mn pairs at 6.08 Å and half at 6.62 Å", "energy_meV_per_magnetic_atom": 5.3}, {"order": "spins opposed in all of the Mn–Mn pairs at 6.08 Å and none at 6.62 Å", "energy_meV_per_magnetic_atom": 7.2}]}, "structure": {"cell": {"a": 6.725, "b": 11.396, "c": 6.081, "beta": 91.11}, "sites": [["Na", "2a", 0, 0, 0], ["Pb", "2b", 0, 0.3182, 0.5], ["Mn", "2a", 0, 0.6621, 0], ["Cl", "4c", 0.14, 0.809, 0.2234], ["Cl", "4c", 0.1498, 0.5201, 0.218], ["Cl", "4c", 0.1905, 0.1565, 0.2532]], "relaxed_in": "r²SCAN+U+rVV10 (U = 1.7 eV on Mn)", "starting_structure": "a calculated one from the Alexandria database"}, "ground_state": {"method": "r²SCAN+U+rVV10", "program": "dft", "energy_above_hull_meV_per_atom": 45}, "notes_on_the_results": {"notes": ["By their coarse meshes of k-points, the list's energies can be several meV off.", "The crystal's relaxation began in space group P312 with 9 atoms in the primitive cell, and didn't keep that symmetry.", "This is the lowest state found from seven collinear starts. The list's distances and energies, per Mn, are from rougher runs with fewer k-points, on the structure relaxed from parallel spins. With the full k-points, and relaxed only where that promised a gain, the best other state of short period (spins opposed in none of the pairs at 6.08 Å and half at 6.62 Å) lies 5.3 meV per Mn higher. An order that turns over less often, as with two layers up and two down, or unevenly, as with one spin in four, lies closer to parallel spins, at +3.7 meV per Mn with the full k-points, but isn't counted as the best other state. The list leaves out further states, from +7.2 up.", "The electrons with a U may settle in several states, and this is the lowest that a search found in this cell."]}}